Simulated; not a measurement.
{"formula": "MnFe(PO4)2", "space_group": "Pmn2_1", "property": "electric field gradients and quadrupole couplings", "method": {"name": "r²SCAN+U (U = 1.7 eV on Mn and 2.5 eV on Fe)", "program": "dft", "known_error": "In our tests on 74 crystals, none a known magnet or with a U, 83 quadrupole couplings lay typically 10% from the measured ones, but small ones can be far off, and in four salts with nearly degenerate d orbitals Fe's Mössbauer splittings were mostly 1.6 to 3 times too large."}, "notes": ["The gradients are for atoms at rest. Vzz is the tensor's principal value of largest size. A coupling is the size of eQVzz/h, for the isotope's tabulated quadrupole moment Q (Stone, IAEA, INDC(NDS)-0833, 2021). A site's number counts its element's sites in the structure's order.", "The gradients are those of the magnetic state, whose order, uneven filling of the orbitals or slight distortion can give a site a gradient or an asymmetry that the structure's symmetry forbids. Where it makes a site's atoms differ, the largest is given. An NQR line leaves out the hyperfine field of that order, which would split it.", "The remaining notes are on the crystal's structure and ground state.", "In our tests on oxides, the gap in r²SCAN with a U missed measured ones by 0.5 eV on average, and was about as often too wide as too narrow.", "r²SCAN+U can choose the wrong magnetic order, or give one to a crystal that really has none."], "caution": "Some of these results are doubtful; see the notes after them.", "values": {"sites": {"Mn": {"Vzz_1e21_V_per_m2": 3.1, "asymmetry": 0.55, "Vzz_axis": "towards a neighbouring O", "isotope": "55Mn", "quadrupole_coupling_size_MHz": 24.7, "highest_NQR_line_MHz": 7.04}, "Fe": {"Vzz_1e21_V_per_m2": -8.88, "asymmetry": 0.56}, "P1": {"Vzz_1e21_V_per_m2": 1.76, "asymmetry": 0.58}, "P2": {"Vzz_1e21_V_per_m2": -1.04, "asymmetry": 0.22}, "O1": {"Vzz_1e21_V_per_m2": 10.2, "asymmetry": 0.35, "isotope": "17O", "quadrupole_coupling_size_MHz": 6.3, "highest_NQR_line_MHz": 1.85}, "O2": {"Vzz_1e21_V_per_m2": 9.22, "asymmetry": 0.27, "isotope": "17O", "quadrupole_coupling_size_MHz": 5.71, "highest_NQR_line_MHz": 1.69}, "O3": {"Vzz_1e21_V_per_m2": 9.68, "asymmetry": 0.19, "isotope": "17O", "quadrupole_coupling_size_MHz": 5.99, "highest_NQR_line_MHz": 1.79}, "O4": {"Vzz_1e21_V_per_m2": 10.1, "asymmetry": 0.59, "isotope": "17O", "quadrupole_coupling_size_MHz": 6.24, "highest_NQR_line_MHz": 1.77}, "O5": {"Vzz_1e21_V_per_m2": -8.06, "asymmetry": 0.89, "isotope": "17O", "quadrupole_coupling_size_MHz": 4.99, "highest_NQR_line_MHz": 1.35}, "O6": {"Vzz_1e21_V_per_m2": 8.49, "asymmetry": 0.89, "isotope": "17O", "quadrupole_coupling_size_MHz": 5.26, "highest_NQR_line_MHz": 1.42}}}, "structure": {"cell": {"a": 5.898, "b": 9.765, "c": 4.81}, "sites": [["Mn", "2a", 0, 0.0354, 0], ["Fe", "2a", 0, 0.5249, 0.377], ["P", "2a", 0, 0.3446, 0.8255], ["P", "2a", 0, 0.8487, 0.5205], ["O", "2a", 0, 0.1914, 0.7655], ["O", "2a", 0, 0.3688, 0.136], ["O", "2a", 0, 0.6951, 0.5708], ["O", "2a", 0, 0.8735, 0.2061], ["O", "4b", 0.2021, 0.4189, 0.6777], ["O", "4b", 0.2035, 0.9185, 0.6665]], "relaxed_in": "r²SCAN+U (U = 1.7 eV on Mn and 2.5 eV on Fe)", "starting_structure": "a calculated one from the Alexandria database"}, "ground_state": {"method": "r²SCAN+U", "program": "dft", "energy_above_hull_meV_per_atom": 11, "magnetic_order": "antiferromagnetic"}, "notes_on_the_results": {"notes": ["By Löwdin's projections, Mn's d orbitals hold 4.95 electrons, and dxy + dx²−y² − (dxz + dyz)/2 − dz² is +0.41, with z along the axis of Vzz. These counts move charge from anions to cations, so they compare only between sites with like neighbours, and to about 0.03 electron. A positive imbalance makes Vzz more positive, but uneven p orbitals, which aren't counted, often outweigh it.", "Where the asymmetry is near 1, Vzz's sign and axis say little.", "The remaining notes are on the crystal's structure and ground state.", "The electrons with a U may settle in several states, and this is the lowest that a search found in this cell."]}, "run_times": {"this_property": ["r²SCAN+U single point with electric field gradients (24 atoms, 144 k-points, spin-polarised): 54 s on 16 vCPUs (AMD EPYC).", "r²SCAN+U single point (24 atoms, 144 k-points, spin-polarised): 60 s on 16 vCPUs (AMD EPYC).", "Together these used 30 vCPU-minutes."]}}